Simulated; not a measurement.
{"material": "Gd₅Si₃ on 4H-SiC(0001)", "family": "contacts to silicon carbide", "design": {"semiconductor": "4H-SiC", "face": "(0001)", "contact": "Gd5Si3"}, "name": "Gd₅Si₃ on 4H-SiC(0001)", "semiconductor": "4H-SiC", "semiconductor_face": "(0001)", "contact": "Gd5Si3", "contact_structure": "relaxed from COD 1533596", "contact_space_group": "P6_3/mcm", "spin": "none, so any magnetic order is left out", "terminating_element": null, "segregated_element": null, "method": "Periodic cells of alternating semiconductor and contact, each with two interfaces and its own orientation of the contact, which takes the strain. The learned potential PET-MAD chose each cell's endings and arrangement. Our DFT code then relaxed all but the semiconductor's middle in r²SCAN (PAW, 480 eV). A barrier joins r²SCAN's Fermi level to the bulk's HSE06 band edges through the electrostatic potential in that middle, with spin–orbit coupling in the valence edge. It is the named face's, and the interface energy is the mean of that face's and the opposite one's. The interface energy is against the bulk semiconductor and the strained contact, whose strain energy is the learned potential's, at the chemical potentials given, which are in the middle of any range that is left free, and against the pure element for any added atoms. That with no reservoir has each cell at the potentials that favour it least, of those that the two crystals allow. A relaxation has settled once its forces are under 0.12 eV/Å and the next step promises under 0.03 eV, or once they are under 0.35 eV/Å and two steps have gained under 0.03 eV.", "check_against_measurements": {"summary": "This method failed its comparison with measurements on such contacts. Against 8 published barriers of cleanly laid or reacted contacts on bare 6H-SiC, it was 0.39 eV off (root mean square), and 0.18 eV too high on average. Seven more, on oxygen-covered 3C-SiC, were 0.71 eV too low. Over all 15, the difference between two contacts was 0.51 eV off, which is worse than the 0.41 eV of predicting none, and had the right sign in only 12 of 23 pairs that differ by 0.2 eV or more. Most compounds, and interface energies, are unchecked. The calculated gaps are 0.11 to 0.14 eV under the measured ones in Hara's thesis (Kyoto University). So these values are this method's, and aren't known to be a real contact's.", "properties": {}}, "known_limit": "Where our DFT code holds a lanthanide's 4f shell in the core, it uses pslibrary's PAW files with an added f projector. That projector was set by agreement with VASP, so a repeat in VASP isn't wholly independent.", "notes": ["with one cell, the barrier is that of the arrangement found, and another search could give a different one", "on this polar face the barrier is rough, as the potential's slope in the semiconductor's middle is followed in a straight line to the face", "the 4f electrons of Gd are held in the core, as for a trivalent atom", "every interface is clean and at 0 K; the search lets the outer 3 to 4 Å of each crystal mix, which for a reactive metal can take up most or all of the contact, as that may be only 11 Å thick", "the search is short and can miss the lowest arrangement, and the barriers have no image lowering or band bending", "the k-mesh is shifted to leave out the zone's centre, so states at a band's very edge aren't sampled; a negative barrier means that the Fermi level lies in the band, and its size is rough", "VASP supplied the band edges' small steps from the k-mesh to the true extrema, and the spin–orbit shift", "the learned potential was given Y in place of Gd", "the search could add or remove outer atoms, so the element that meets the contact needn't be the one that usually ends this face"], "electron_barrier_eV": 1.04, "hole_barrier_eV": 2.09, "hse06_band_gap_eV": 3.14, "interface_energy_J_per_m2": 1.51, "interface_energy_with_no_reservoir_J_per_m2": 1.51, "values_are": "means over the cells", "cells_without_a_result": 0, "barrier_standard_error_eV": 0.27, "barrier_standard_error_is": "from the 0.27 eV by which such a contact's cells usually scatter", "chemical_potentials_against_the_elements_eV": {"Si": -0.36, "C": -0.36, "Gd": -1.0}, "cells": [{"contact_face": "(0001)", "contact_strains_percent": [-4.6, -4.6], "area_angstrom2": 57.4, "formula": "C63Gd20Si75", "electron_barrier_eV": 1.04, "hole_barrier_eV": 2.09, "interface_energy_J_per_m2": 1.51, "rough_electron_barrier_at_the_opposite_face_eV": 2.09, "k_mesh": [4, 4, 1], "largest_force_eV_per_angstrom": 0.161, "relaxation_settled": true, "thickest_mixed_layer_angstrom": 0.0, "contact_atoms": 32, "contact_atoms_over_3.6_angstrom_from_the_semiconductors": 22, "structure_from_the_learned_potential": {"lattice_angstrom": [[-1.538, 7.991, 0.0], [-6.152, -5.327, 0.0], [-0.128, 2.441, 36.563]], "species": ["Gd", "Si", "Si", "Si", "Gd", "Gd", "Gd", "Gd", "C", "C", "C", "C", "C", "C", "C", "Si", "Si", "Si", "Si", "Si", "Si", "Si", "C", "C", "C", "C", "C", "C", "C", "Si", "Si", "Si", "Si", "Si", "Si", "Si", "C", "C", "C", "C", "C", "C", "C", "Si", "Si", "Si", "Si", "Si", "Si", "Si", "C", "C", "C", "C", "C", "C", "C", "Si", "Si", "Si", "Si", "Si", "Si", "Si", "C", "C", "C", "C", "C", "C", "C", "Si", "Si", "Si", "Si", "Si", "Si", "Si", "C", "C", "C", "C", "C", "C", "C", "Si", "Si", "Si", "Si", "Si", "Si", "Si", "C", "C", "C", "C", "C", "C", "C", "Si", "Si", "Si", "Si", "Si", "Si", "Si", "C", "C", "C", "C", "C", "C", "C", "Si", "Si", "Si", "Si", "Si", "Si", "Si", "C", "C", "C", "C", "C", "C", "C", "Si", "Si", "Si", "Si", "Si", "Si", "Si", "Si", "Si", "Si", "Gd", "Gd", "Gd", "Gd", "Gd", "Gd", "Si", "Gd", "Si", "Gd", "Si", "Gd", "Gd", "Gd", "Si", "Si", "Gd", "Gd", "Si", "Gd", "Gd"], "cartesian_positions_angstrom": [[-2.427, 6.252, -14.677], [-4.966, 4.1, -14.125], [-2.555, 0.421, -13.9], [-6.758, -1.066, -13.917], [-6.132, -3.801, -12.483], [-5.262, 1.067, -12.373], [-2.86, 3.499, -12.135], [-3.207, -1.728, -12.052], [-3.107, 5.302, -10.475], [-4.579, 2.616, -10.447], [-3.128, -0.035, -10.398], [-1.501, 2.636, -10.413], [-4.66, -2.672, -10.405], [-6.124, -5.278, -10.436], [-6.146, 0.061, -10.371], [-1.497, -0.872, -9.852], [-1.494, 4.474, -9.811], [-4.657, 4.383, -9.789], [-3.061, 1.711, -9.781], [-6.164, 1.822, -9.757], [-4.682, -0.878, -9.739], [-6.152, -3.54, -9.7], [-1.537, -0.892, -7.915], [-4.616, 4.43, -7.889], [-1.544, 4.44, -7.895], [-3.072, 1.769, -7.876], [-6.148, 1.79, -7.857], [-4.621, -0.895, -7.849], [-6.152, -3.553, -7.825], [-3.07, -1.78, -7.267], [-1.541, 6.217, -7.261], [-3.073, 3.547, -7.262], [-4.613, 0.888, -7.244], [-1.542, 0.874, -7.245], [-6.162, -1.77, -7.231], [-6.147, 3.553, -7.225], [-1.54, 0.881, -5.347], [-3.074, 3.551, -5.357], [-6.157, -1.773, -5.339], [-1.54, 6.216, -5.356], [-3.073, -1.779, -5.359], [-4.613, 0.888, -5.347], [-6.149, 3.554, -5.336], [-6.154, -3.552, -4.726], [-1.541, 4.442, -4.728], [-4.612, -0.889, -4.73], [-6.152, 1.774, -4.728], [-1.539, -0.892, -4.729], [-3.076, 1.775, -4.729], [-4.61, 4.439, -4.728], [-6.152, -3.552, -2.836], [-1.538, 4.44, -2.836], [-4.614, -0.888, -2.836], [-6.152, 1.776, -2.836], [-1.538, -0.888, -2.836], [-3.076, 1.776, -2.836], [-4.614, 4.44, -2.836], [-4.614, -2.664, -2.205], [-6.152, 0.0, -2.205], [-3.076, 0.0, -2.205], [-4.614, 2.664, -2.205], [0.0, 0.0, -2.205], [-1.538, 2.664, -2.205], [-3.076, 5.327, -2.205], [-4.614, -2.664, -0.312], [-6.152, 0.0, -0.312], [-3.076, 0.0, -0.312], [-4.614, 2.664, -0.312], [0.0, 0.0, -0.312], [-1.538, 2.664, -0.312], [-3.076, 5.327, -0.312], [-6.152, -3.552, 0.312], [-1.538, 4.44, 0.312], [-4.614, -0.888, 0.312], [-6.152, 1.776, 0.312], [-1.538, -0.888, 0.312], [-3.076, 1.776, 0.312], [-4.614, 4.44, 0.312], [-6.152, -3.552, 2.199], [-1.538, 4.44, 2.199], [-4.614, -0.888, 2.199], [-6.152, 1.776, 2.199], [-1.538, -0.888, 2.199], [-3.076, 1.776, 2.199], [-4.614, 4.44, 2.199], [-1.538, 0.888, 2.83], [-3.076, 3.552, 2.83], [-6.152, -1.776, 2.83], [-1.538, 6.215, 2.83], [-3.076, -1.776, 2.83], [-4.614, 0.888, 2.83], [-6.152, 3.552, 2.83], [-1.529, 0.887, 4.735], [-3.083, 3.553, 4.727], [-6.156, -1.778, 4.735], [-1.54, 6.21, 4.728], [-3.069, -1.771, 4.726], [-4.613, 0.889, 4.727], [-6.153, 3.562, 4.733], [-6.15, -3.549, 5.371], [-1.549, 4.432, 5.349], [-4.61, -0.893, 5.334], [-6.157, 1.782, 5.329], [-1.53, -0.889, 5.354], [-3.068, 1.776, 5.338], [-4.615, 4.452, 5.351], [-6.161, 1.782, 7.211], [-3.066, 1.78, 7.228], [-4.606, -0.898, 7.222], [-4.612, 4.458, 7.255], [-1.554, 4.427, 7.251], [-1.528, -0.888, 7.261], [-6.148, -3.548, 7.3], [-4.615, 2.665, 7.81], [-6.15, -0.004, 7.792], [-3.076, 0.005, 7.84], [-3.075, 5.335, 7.901], [-7.684, 2.656, 7.903], [-4.604, -2.652, 7.907], [-1.547, 2.66, 7.911], [-4.621, 2.656, 9.665], [-6.143, -0.009, 9.64], [-3.095, 0.022, 9.722], [-3.076, 5.343, 9.84], [-1.543, 7.974, 9.847], [-4.591, -2.65, 9.87], [-1.549, 2.667, 9.877], [-6.106, 1.72, 10.322], [-4.634, -0.823, 10.365], [-3.153, 1.774, 10.393], [-4.586, 4.369, 10.421], [-1.493, 4.488, 10.384], [-1.604, -0.852, 10.471], [-6.128, -3.561, 10.481], [-4.418, 3.456, 12.688], [-6.569, -0.378, 12.55], [-2.267, -0.454, 12.807], [-1.7, 2.433, 12.737], [-4.523, -2.348, 12.824], [-7.211, 2.505, 12.743], [-4.506, 0.921, 14.036], [-2.787, 5.235, 14.224], [-5.603, 3.782, 15.928], [-2.864, 2.79, 15.909], [-6.33, -1.625, 15.976], [-6.855, 1.25, 15.928], [-1.286, 0.458, 15.696], [-3.518, -1.422, 15.616], [-4.335, 0.703, 17.535], [-3.07, 5.422, 17.557], [-4.538, -2.322, 19.824], [-6.584, -0.422, 19.001], [-2.301, -0.396, 19.402], [-7.141, 2.436, 18.913], [-1.727, 2.389, 18.913], [-4.473, 3.365, 19.033], [-4.564, 1.133, 21.068], [-2.654, 5.127, 21.003]]}, "structure_relaxed_in_r2scan": {"lattice_angstrom": [[-1.538, 7.991, 0.0], [-6.152, -5.327, 0.0], [-0.121, 2.352, 36.914]], "species": ["Gd", "Si", "Si", "Si", "Gd", "Gd", "Gd", "Gd", "C", "C", "C", "C", "C", "C", "C", "Si", "Si", "Si", "Si", "Si", "Si", "Si", "C", "C", "C", "C", "C", "C", "C", "Si", "Si", "Si", "Si", "Si", "Si", "Si", "C", "C", "C", "C", "C", "C", "C", "Si", "Si", "Si", "Si", "Si", "Si", "Si", "C", "C", "C", "C", "C", "C", "C", "Si", "Si", "Si", "Si", "Si", "Si", "Si", "C", "C", "C", "C", "C", "C", "C", "Si", "Si", "Si", "Si", "Si", "Si", "Si", "C", "C", "C", "C", "C", "C", "C", "Si", "Si", "Si", "Si", "Si", "Si", "Si", "C", "C", "C", "C", "C", "C", "C", "Si", "Si", "Si", "Si", "Si", "Si", "Si", "C", "C", "C", "C", "C", "C", "C", "Si", "Si", "Si", "Si", "Si", "Si", "Si", "C", "C", "C", "C", "C", "C", "C", "Si", "Si", "Si", "Si", "Si", "Si", "Si", "Si", "Si", "Si", "Gd", "Gd", "Gd", "Gd", "Gd", "Gd", "Si", "Gd", "Si", "Gd", "Si", "Gd", "Gd", "Gd", "Si", "Si", "Gd", "Gd", "Si", "Gd", "Gd"], "cartesian_positions_angstrom": [[-2.467, 6.26, -14.848], [-4.961, 4.15, -14.229], [-2.516, 0.47, -13.952], [-6.76, -1.029, -13.99], [-6.095, -3.758, -12.504], [-5.261, 1.045, -12.372], [-2.85, 3.506, -12.151], [-3.139, -1.706, -12.063], [-3.092, 5.311, -10.465], [-4.583, 2.635, -10.452], [-3.126, -0.015, -10.395], [-1.491, 2.64, -10.415], [-4.651, -2.665, -10.42], [-6.117, -5.284, -10.432], [-6.144, 0.051, -10.358], [-1.487, -0.86, -9.839], [-1.486, 4.474, -9.801], [-4.652, 4.397, -9.785], [-3.061, 1.73, -9.778], [-6.166, 1.817, -9.754], [-4.673, -0.875, -9.738], [-6.142, -3.545, -9.704], [-1.536, -0.889, -7.91], [-4.615, 4.434, -7.883], [-1.542, 4.44, -7.889], [-3.07, 1.773, -7.874], [-6.144, 1.79, -7.857], [-4.619, -0.895, -7.847], [-6.149, -3.551, -7.832], [-3.071, -1.777, -7.263], [-1.538, 6.217, -7.262], [-3.073, 3.55, -7.26], [-4.611, 0.889, -7.244], [-1.54, 0.879, -7.247], [-6.159, -1.771, -7.233], [-6.146, 3.554, -7.227], [-1.539, 0.883, -5.347], [-3.076, 3.551, -5.354], [-6.156, -1.774, -5.339], [-1.539, 6.216, -5.355], [-3.072, -1.778, -5.355], [-4.613, 0.888, -5.344], [-6.149, 3.555, -5.336], [-6.153, -3.552, -4.727], [-1.541, 4.441, -4.729], [-4.612, -0.889, -4.731], [-6.151, 1.775, -4.729], [-1.538, -0.89, -4.73], [-3.076, 1.776, -4.73], [-4.61, 4.441, -4.728], [-6.152, -3.552, -2.836], [-1.538, 4.44, -2.836], [-4.614, -0.888, -2.836], [-6.152, 1.776, -2.836], [-1.538, -0.888, -2.836], [-3.076, 1.776, -2.836], [-4.614, 4.44, -2.836], [-4.614, -2.664, -2.205], [-6.152, 0.0, -2.205], [-3.076, 0.0, -2.205], [-4.614, 2.664, -2.205], [0.0, 0.0, -2.205], [-1.538, 2.664, -2.205], [-3.076, 5.327, -2.205], [-4.614, -2.664, -0.312], [-6.152, 0.0, -0.312], [-3.076, 0.0, -0.312], [-4.614, 2.664, -0.312], [0.0, 0.0, -0.312], [-1.538, 2.664, -0.312], [-3.076, 5.327, -0.312], [-6.152, -3.552, 0.312], [-1.538, 4.44, 0.312], [-4.614, -0.888, 0.312], [-6.152, 1.776, 0.312], [-1.538, -0.888, 0.312], [-3.076, 1.776, 0.312], [-4.614, 4.44, 0.312], [-6.152, -3.552, 2.199], [-1.538, 4.44, 2.199], [-4.614, -0.888, 2.199], [-6.152, 1.776, 2.199], [-1.538, -0.888, 2.199], [-3.076, 1.776, 2.199], [-4.614, 4.44, 2.199], [-1.538, 0.888, 2.83], [-3.076, 3.552, 2.83], [-6.152, -1.776, 2.83], [-1.538, 6.215, 2.83], [-3.076, -1.776, 2.83], [-4.614, 0.888, 2.83], [-6.152, 3.552, 2.83], [-1.532, 0.892, 4.733], [-3.083, 3.555, 4.726], [-6.157, -1.773, 4.734], [-1.544, 6.216, 4.726], [-3.072, -1.768, 4.723], [-4.614, 0.892, 4.726], [-6.154, 3.565, 4.729], [-6.151, -3.544, 5.367], [-1.55, 4.439, 5.348], [-4.611, -0.888, 5.338], [-6.16, 1.786, 5.328], [-1.537, -0.883, 5.356], [-3.07, 1.779, 5.341], [-4.615, 4.455, 5.349], [-6.165, 1.791, 7.201], [-3.066, 1.784, 7.228], [-4.608, -0.887, 7.222], [-4.614, 4.463, 7.249], [-1.554, 4.442, 7.246], [-1.541, -0.877, 7.261], [-6.15, -3.54, 7.288], [-4.618, 2.669, 7.805], [-6.15, 0.011, 7.795], [-3.088, 0.016, 7.866], [-3.077, 5.347, 7.903], [-7.692, 2.664, 7.896], [-4.606, -2.644, 7.902], [-1.544, 2.673, 7.904], [-4.63, 2.666, 9.653], [-6.143, 0.014, 9.639], [-3.114, 0.036, 9.765], [-3.077, 5.356, 9.838], [-1.555, 7.979, 9.818], [-4.589, -2.642, 9.857], [-1.542, 2.685, 9.855], [-6.108, 1.748, 10.344], [-4.66, -0.814, 10.401], [-3.157, 1.808, 10.387], [-4.584, 4.376, 10.398], [-1.49, 4.509, 10.388], [-1.614, -0.837, 10.496], [-6.126, -3.562, 10.469], [-4.342, 3.379, 12.605], [-6.508, -0.381, 12.49], [-2.256, -0.584, 12.902], [-1.679, 2.369, 12.766], [-4.518, -2.413, 12.831], [-7.199, 2.456, 12.796], [-4.525, 0.922, 14.181], [-2.696, 5.074, 14.303], [-5.593, 3.723, 16.108], [-2.855, 2.736, 16.083], [-6.272, -1.694, 16.131], [-6.836, 1.158, 16.102], [-1.265, 0.391, 15.705], [-3.456, -1.481, 15.563], [-4.274, 0.545, 17.676], [-3.14, 5.422, 17.683], [-4.584, -2.435, 20.166], [-6.592, -0.508, 19.148], [-2.357, -0.511, 19.643], [-7.156, 2.331, 19.041], [-1.752, 2.301, 19.029], [-4.475, 3.29, 19.191], [-4.564, 1.118, 21.298], [-2.61, 5.04, 21.235]]}}], "run_times": ["structure search with the learned potential PET-MAD (158 atoms): 643 s on 16 vCPUs (Intel Xeon).", "r²SCAN relaxation in our DFT code (158 atoms): 231 s on 16 vCPUs (AMD EPYC).", "r²SCAN single point in our DFT code (158 atoms): 281 s on 16 vCPUs (AMD EPYC)."]}